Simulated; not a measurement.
{"material": "Ti(0001) on CaO(001) (rock salt structure)", "family": "metal films on oxides and halides", "design": {"metal": "Ti(0001)", "substrate": "CaO(001)"}, "interface": "Ti(0001) on CaO(001) (rock salt structure)", "metal_structure": "hcp", "model": "A clean film on a clean face, at 0 K. It is strained to a common cell with at least six of its atoms to a layer, and never to a smaller one or a multiple of that, even where the two lattices match, so it usually meets the face at many different sites. The work of adhesion is the work to part them, or twice the metal's surface energy if that is less. The contact angle follows from it by the Young–Dupré equation.", "method": "r²SCAN+rVV10 with PAW at 450 eV, in the DFT code. The learned potential PET-MAD searched for the face's reconstruction and the film's placing, and DFT relaxed the lowest that it found, with the ceramic's lower half held and the film's outer layers rigid. There is no dipole correction. Each material's crystal and surface energy, and an insulator's band edges, were calculated once beforehand, and aren't among this design's timed runs.", "check_against_measurements": {"summary": "The work of adhesion was compared with published wetting, mostly read at second hand (Harding 1970, Ogino 1973, Li 1992, Gladkikh 2015, and others). Nearly all is of liquid drops, whose works were divided by 0.78, the median ratio of the liquids' measured tensions to the calculated surface energies. On 46 pairs, changes were 0.73 J/m² off, against 0.84 for predicting none, but changes of substrate alone were no better than predicting none, and Fe, Co and Ni on silica came out about 1 J/m² too low. So the least change is supported only for a change of metal. A single contact angle, fitted to all pairs, does better, at 0.60. Pairs that reacted in the laboratory were left out, though some are allowed here, such as Ti on MgO. The angle was not scored, and the height and the barrier are unchecked. Three pairs that were found later, on Y₂O₃ and BaTiO₃, were missed by 0.4 to 0.6 J/m², and leave those figures nearly as they are. Only 16 of the listed crystals were compared, so the rest are unchecked, as are films of Sb, Bi and compounds.", "properties": {"work of adhesion": {"bar": "missed, with an error in a change of 0.73 J/m² where at most 0.45 was allowed, and 73% of signs right where 80% were needed", "least_change_taken_as_resolved": "0.8 J/m²"}}, "failed": {"a work of adhesion's change between two substrates": "an error in a change of 0.68 J/m², against a bar of 0.45 and 0.60 for predicting no change"}}, "warnings": ["A barrier below about 1 eV may be no barrier at all, since r²SCAN's Fermi level stops near its own conduction edge, which lies up to 0.8 eV below HSE06's."], "caution": "Some of these results are doubtful; see the notes after them.", "work_of_adhesion_J_per_m2": 1.47, "work_to_part_J_per_m2": 1.47, "work_to_part_before_sides_relax_J_per_m2": 2.51, "work_to_part_by_PET_MAD_J_per_m2": 1.41, "given_back_as_sides_relax_J_per_m2": {"film": 0.9, "ceramic": 0.13}, "contact_angle_degrees": 113, "metal_surface_energy_J_per_m2": 2.4, "ceramic_surface_energy_mean_of_both_faces_J_per_m2": 0.93, "first_layer_above_highest_ceramic_atom_angstrom": 2.36, "first_layer_to_nearest_ceramic_atom": {"Ti–Ca": {"least_angstrom": 3.02, "mean_angstrom": 3.1, "film_atoms": 15, "film_atoms_near_the_least": 15, "near_means_within_angstrom": 0.35}, "Ti–O": {"least_angstrom": 2.06, "mean_angstrom": 2.69, "film_atoms": 15, "film_atoms_near_the_least": 10, "near_means_within_angstrom": 0.35}}, "in_the_top_angstrom_of_a_cell_of_the_bare_face": "1 Ca and 1 O", "area_angstrom2": 114.2, "film_principal_strains": [0.0324, -0.0066], "angle_as_laid_between_film_shortest_in_plane_bond_and_face_shortest_repeat_degrees": 4.4, "k_mesh": [3, 3, 1], "electron_barrier_with_HSE06_edges_eV": 0.93, "ceramic_HSE06_gap_on_its_mesh_eV": 5.31, "barrier_range_over_the_middle_atoms_eV": 0.59, "barrier_definition": "The bulk's HSE06 conduction edge, lined up on the electrostatic potential at the slab's middle atoms, less the slab's r²SCAN+rVV10 Fermi level. The range is the span of those atoms' line-ups. That span is between single sites of a thin, relaxed slab, and isn't the mean's error. In 173 test designs the innermost atoms alone moved the mean by at most about 0.25 eV.", "bulk_HSE06_and_r2SCAN_edges_seconds_on_16_CPUs": 8, "structure_relaxed_by_PET_MAD": {"cell_angstrom": [[3.38, 10.139, 0.0], [-10.139, 3.38, 0.0], [0.0, 0.0, 27.706]], "elements": ["Ca", "Ca", "Ca", "Ca", "Ca", "Ca", "Ca", "Ca", "Ca", "Ca", "O", "O", "O", "O", "O", "O", "O", "O", "O", "O", "Ca", "Ca", "Ca", "Ca", "Ca", "Ca", "Ca", "Ca", "Ca", "Ca", "O", "O", "O", "O", "O", "O", "O", "O", "O", "O", "Ca", "Ca", "Ca", "Ca", "Ca", "Ca", "Ca", "Ca", "Ca", "Ca", "O", "O", "O", "O", "O", "O", "O", "O", "O", "O", "Ca", "Ca", "Ca", "Ca", "Ca", "Ca", "Ca", "Ca", "Ca", "Ca", "O", "O", "O", "O", "O", "O", "O", "O", "O", "O", "Ti", "Ti", "Ti", "Ti", "Ti", "Ti", "Ti", "Ti", "Ti", "Ti", "Ti", "Ti", "Ti", "Ti", "Ti", "Ti", "Ti", "Ti", "Ti", "Ti", "Ti", "Ti", "Ti", "Ti", "Ti", "Ti", "Ti", "Ti", "Ti", "Ti", "Ti", "Ti", "Ti", "Ti", "Ti", "Ti", "Ti", "Ti", "Ti", "Ti", "Ti", "Ti", "Ti", "Ti", "Ti", "Ti", "Ti", "Ti", "Ti", "Ti", "Ti", "Ti", "Ti", "Ti", "Ti", "Ti", "Ti", "Ti", "Ti", "Ti"], "positions_angstrom": [[-5.07, 5.069, 5.5], [-5.07, 8.449, 5.5], [-5.07, 11.829, 5.5], [-1.69, 5.069, 5.5], [-1.69, 8.449, 5.5], [-1.69, 11.829, 5.5], [-8.45, 5.069, 5.5], [-8.45, 8.449, 5.5], [1.69, 8.449, 5.5], [-1.69, 1.689, 5.5], [-6.76, 6.759, 5.522], [-6.76, 10.139, 5.522], [-6.76, 13.518, 5.522], [-3.38, 6.759, 5.522], [-3.38, 10.139, 5.522], [-6.76, 3.379, 5.522], [-0.0, 3.379, 5.522], [-0.0, 6.759, 5.522], [-0.0, 10.139, 5.522], [-3.38, 3.379, 5.522], [-6.76, 3.38, 7.859], [-6.76, 6.76, 7.859], [-6.76, 10.139, 7.859], [-3.38, 3.38, 7.859], [-3.38, 6.76, 7.859], [-3.38, 10.139, 7.859], [0.0, 0.0, 7.859], [-0.0, 3.38, 7.859], [-0.0, 6.76, 7.859], [-0.0, 10.139, 7.859], [-5.07, 5.07, 7.859], [-5.07, 8.45, 7.859], [-5.07, 11.829, 7.859], [-1.69, 5.07, 7.859], [-1.69, 8.45, 7.859], [-5.07, 1.69, 7.859], [-8.45, 5.07, 7.859], [1.69, 5.07, 7.859], [1.69, 8.45, 7.859], [-1.69, 1.69, 7.859], [-5.061, 5.073, 10.232], [-5.074, 8.456, 10.246], [-5.071, 11.82, 10.215], [-1.688, 5.067, 10.249], [-1.702, 8.441, 10.23], [-5.054, 1.683, 10.216], [-8.453, 5.081, 10.232], [1.7, 5.072, 10.248], [1.688, 8.459, 10.223], [-1.682, 1.688, 10.25], [-6.758, 6.768, 10.309], [-6.764, 10.159, 10.318], [0.002, -0.007, 10.302], [-3.388, 6.763, 10.319], [-3.372, 10.136, 10.303], [-6.759, 3.37, 10.242], [0.002, 3.381, 10.324], [-0.001, 6.768, 10.29], [-0.006, 10.135, 10.317], [-3.37, 3.374, 10.31], [-6.75, 3.354, 12.53], [-6.734, 6.78, 12.717], [-6.744, 10.221, 12.716], [-3.338, 3.381, 12.715], [-3.439, 6.732, 12.738], [-3.352, 10.12, 12.677], [-10.129, 3.351, 12.695], [0.017, 3.368, 12.743], [0.012, 6.78, 12.623], [-0.043, 10.152, 12.699], [-5.096, 5.0, 12.729], [-5.07, 8.52, 12.777], [-5.019, 11.824, 12.762], [-1.648, 5.113, 12.771], [-1.692, 8.444, 12.813], [-5.084, 1.666, 12.768], [-8.421, 5.039, 12.746], [-8.422, 8.513, 12.777], [1.656, 8.452, 12.805], [-1.691, 1.646, 12.788], [-1.715, 1.518, 14.839], [-3.222, 3.416, 15.888], [-5.282, 4.76, 14.798], [-8.29, 4.898, 14.772], [-1.528, 5.296, 14.824], [-3.649, 6.732, 15.894], [-6.64, 6.803, 15.888], [0.086, 3.388, 15.894], [1.526, 8.497, 14.869], [-1.638, 8.32, 14.88], [-5.082, 8.668, 14.833], [1.725, 5.222, 14.819], [-1.867, 11.914, 14.834], [-4.796, 11.918, 14.838], [-6.662, 13.361, 15.926], [0.571, 1.78, 17.791], [-1.25, 4.837, 17.665], [-4.138, 5.01, 17.78], [-6.884, 4.639, 17.391], [0.45, 6.81, 16.796], [-1.908, 7.747, 17.663], [-5.139, 8.063, 17.698], [-8.219, 7.92, 17.676], [1.88, 9.201, 17.684], [-0.454, 10.155, 16.57], [-3.219, 10.02, 16.697], [-6.814, 10.366, 16.587], [-2.188, 1.988, 17.664], [-5.345, 2.309, 17.563], [-4.884, 12.269, 17.611], [-1.209, 1.158, 19.892], [-2.561, 3.862, 19.892], [-5.49, 4.087, 19.892], [-8.42, 4.313, 19.892], [-0.984, 6.341, 19.892], [-3.913, 6.566, 19.892], [-6.842, 6.791, 19.892], [0.368, 3.637, 19.892], [0.593, 8.819, 19.892], [-2.336, 9.044, 19.892], [-5.265, 9.27, 19.892], [1.945, 6.115, 19.892], [-0.759, 11.523, 19.892], [-3.688, 11.748, 19.892], [-6.617, 11.974, 19.892], [0.293, 1.909, 22.206], [-1.059, 4.613, 22.206], [-3.988, 4.838, 22.206], [-6.917, 5.064, 22.206], [0.518, 7.092, 22.206], [-2.411, 7.317, 22.206], [-5.34, 7.542, 22.206], [-8.269, 7.768, 22.206], [2.095, 9.57, 22.206], [-0.834, 9.796, 22.206], [-3.763, 10.021, 22.206], [-6.692, 10.246, 22.206], [-2.636, 2.135, 22.206], [-5.566, 2.36, 22.206], [-5.115, 12.725, 22.206]]}, "structure_relaxed_by_DFT": {"cell_angstrom": [[3.38, 10.139, 0.0], [-10.139, 3.38, 0.0], [0.0, 0.0, 27.706]], "elements": ["Ca", "Ca", "Ca", "Ca", "Ca", "Ca", "Ca", "Ca", "Ca", "Ca", "O", "O", "O", "O", "O", "O", "O", "O", "O", "O", "Ca", "Ca", "Ca", "Ca", "Ca", "Ca", "Ca", "Ca", "Ca", "Ca", "O", "O", "O", "O", "O", "O", "O", "O", "O", "O", "Ca", "Ca", "Ca", "Ca", "Ca", "Ca", "Ca", "Ca", "Ca", "Ca", "O", "O", "O", "O", "O", "O", "O", "O", "O", "O", "Ca", "Ca", "Ca", "Ca", "Ca", "Ca", "Ca", "Ca", "Ca", "Ca", "O", "O", "O", "O", "O", "O", "O", "O", "O", "O", "Ti", "Ti", "Ti", "Ti", "Ti", "Ti", "Ti", "Ti", "Ti", "Ti", "Ti", "Ti", "Ti", "Ti", "Ti", "Ti", "Ti", "Ti", "Ti", "Ti", "Ti", "Ti", "Ti", "Ti", "Ti", "Ti", "Ti", "Ti", "Ti", "Ti", "Ti", "Ti", "Ti", "Ti", "Ti", "Ti", "Ti", "Ti", "Ti", "Ti", "Ti", "Ti", "Ti", "Ti", "Ti", "Ti", "Ti", "Ti", "Ti", "Ti", "Ti", "Ti", "Ti", "Ti", "Ti", "Ti", "Ti", "Ti", "Ti", "Ti"], "positions_angstrom": [[-5.07, 5.069, 5.5], [-5.07, 8.449, 5.5], [-5.07, 11.829, 5.5], [-1.69, 5.069, 5.5], [-1.69, 8.449, 5.5], [-1.69, 11.829, 5.5], [-8.45, 5.069, 5.5], [-8.45, 8.449, 5.5], [1.69, 8.449, 5.5], [-1.69, 1.689, 5.5], [-6.76, 6.759, 5.522], [-6.76, 10.139, 5.522], [-6.76, 13.518, 5.522], [-3.38, 6.759, 5.522], [-3.38, 10.139, 5.522], [-6.76, 3.379, 5.522], [0.0, 3.379, 5.522], [0.0, 6.759, 5.522], [0.0, 10.139, 5.522], [-3.38, 3.379, 5.522], [-6.76, 3.38, 7.859], [-6.76, 6.76, 7.859], [-6.76, 10.139, 7.859], [-3.38, 3.38, 7.859], [-3.38, 6.76, 7.859], [-3.38, 10.139, 7.859], [0.0, 0.0, 7.859], [0.0, 3.38, 7.859], [0.0, 6.76, 7.859], [0.0, 10.139, 7.859], [-5.07, 5.07, 7.859], [-5.07, 8.45, 7.859], [-5.07, 11.829, 7.859], [-1.69, 5.07, 7.859], [-1.69, 8.45, 7.859], [-5.07, 1.69, 7.859], [-8.45, 5.07, 7.859], [1.69, 5.07, 7.859], [1.69, 8.45, 7.859], [-1.69, 1.69, 7.859], [-5.06, 5.073, 10.251], [-5.08, 8.446, 10.252], [-5.081, 11.823, 10.214], [-1.689, 5.058, 10.276], [-1.706, 8.432, 10.227], [-5.043, 1.689, 10.215], [-8.452, 5.083, 10.258], [1.69, 5.062, 10.264], [1.691, 8.463, 10.231], [-1.673, 1.695, 10.272], [-6.757, 6.768, 10.28], [-6.766, 10.154, 10.269], [0.003, -0.01, 10.272], [-3.386, 6.762, 10.291], [-3.37, 10.134, 10.243], [-6.757, 3.362, 10.199], [0.007, 3.376, 10.305], [-0.004, 6.774, 10.249], [-0.008, 10.128, 10.261], [-3.368, 3.375, 10.276], [-6.752, 3.324, 12.459], [-6.746, 6.788, 12.694], [-6.764, 10.204, 12.627], [-3.323, 3.387, 12.692], [-3.456, 6.719, 12.713], [-3.351, 10.12, 12.557], [-10.13, 3.376, 12.68], [0.022, 3.339, 12.759], [-0.006, 6.778, 12.557], [-0.023, 10.159, 12.595], [-5.116, 4.976, 12.664], [-5.056, 8.545, 12.678], [-5.035, 11.799, 12.673], [-1.64, 5.129, 12.709], [-1.676, 8.469, 12.747], [-5.097, 1.637, 12.669], [-8.388, 5.003, 12.69], [-8.444, 8.54, 12.691], [1.641, 8.445, 12.728], [-1.72, 1.626, 12.701], [-1.841, 1.425, 14.849], [-3.278, 3.378, 15.754], [-5.337, 4.696, 14.761], [-8.163, 4.806, 14.774], [-1.485, 5.346, 14.814], [-3.674, 6.703, 15.745], [-6.592, 6.857, 15.711], [0.111, 3.34, 15.776], [1.549, 8.508, 14.831], [-1.689, 8.399, 14.809], [-5.018, 8.784, 14.755], [1.689, 5.306, 14.778], [-1.85, 11.838, 14.777], [-4.86, 11.821, 14.778], [-6.649, 13.424, 15.807], [0.478, 1.763, 17.72], [-1.181, 4.81, 17.563], [-4.059, 4.96, 17.667], [-6.866, 4.895, 17.451], [0.474, 6.841, 16.858], [-2.029, 7.669, 17.551], [-5.154, 8.034, 17.574], [-8.202, 7.862, 17.544], [1.911, 9.25, 17.552], [-0.534, 10.178, 16.717], [-3.253, 10.081, 16.788], [-6.816, 10.358, 16.635], [-2.221, 2.015, 17.58], [-5.398, 2.42, 17.484], [-4.89, 12.406, 17.494], [-1.219, 1.155, 19.777], [-2.571, 3.859, 19.777], [-5.5, 4.084, 19.777], [-8.429, 4.31, 19.777], [-0.994, 6.337, 19.777], [-3.923, 6.563, 19.777], [-6.852, 6.788, 19.777], [0.358, 3.634, 19.777], [0.583, 8.816, 19.777], [-2.346, 9.041, 19.777], [-5.275, 9.266, 19.777], [1.935, 6.112, 19.777], [-0.768, 11.52, 19.777], [-3.698, 11.745, 19.777], [-6.627, 11.97, 19.777], [0.283, 1.906, 22.09], [-1.069, 4.61, 22.09], [-3.998, 4.835, 22.09], [-6.927, 5.06, 22.09], [0.508, 7.088, 22.09], [-2.421, 7.314, 22.09], [-5.35, 7.539, 22.09], [-8.279, 7.764, 22.09], [2.086, 9.567, 22.09], [-0.844, 9.792, 22.09], [-3.773, 10.018, 22.09], [-6.702, 10.243, 22.09], [-2.646, 2.131, 22.09], [-5.575, 2.357, 22.09], [-5.125, 12.721, 22.09]]}, "notes_on_the_results": {"warnings": ["The first layer's atoms have moved sideways against one another by 0.8 Å in rms, so that layer has turned or rearranged under the rest of the film, and the results are for that structure. In PET-MAD this placing takes 1.41 J/m² to part, against a median of 1.34 for all 16."]}, "run_times": ["search of a film's placings with PET-MAD (140 atoms): 183 s on 16 vCPUs (Intel Xeon).", "r²SCAN+rVV10 relaxation of a slab, 6 runs (60 to 140 atoms): 94 to 1,409 s each on 16 vCPUs (AMD EPYC, Intel Xeon).", "r²SCAN+rVV10 levels of a slab (140 atoms): 204 s on 16 vCPUs (AMD EPYC)."]}